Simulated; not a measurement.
{"formula": "Ca3CuNi2(PO4)4", "space_group": "C2/c", "property": "relaxed structure and formation energy", "method": {"name": "r²SCAN+U (U = 3 eV on Cu and 2.4 eV on Ni)", "program": "dft", "known_error": "On oxides, oxysalts and halides of mono- and divalent Cu in our tests, each left out of the fit of its elements' energies, it missed measured formation enthalpies by 0.02 eV per atom on average. Its competing phases and elements may have used any of our builds. Put on one zero, their energies agreed within 0.13 meV per atom in nine of ten, but about one magnetic run in fifty ended in another state."}, "notes": ["A learned potential took the relaxation's first steps, and DFT finished it. No distortion of lower symmetry was looked for, except any that an order of spins or orbitals brings, so the crystal may be unstable against one.", "The hull is built from a list of measured and predicted phases of these elements, in the same method. Most of those were relaxed by a learned potential and then loosely by DFT, which in a few left the potential's cell as it was.", "The energies of the metals with a U, and of O₂, F₂ and Cl₂, each have a shift that is fitted to measured formation enthalpies.", "A label such as Ca1 counts that element's sites, in the structure's order.", "The formation energy is relative to fcc Ca, Cu's fitted energy, Ni's fitted energy, black P (measured enthalpies usually start from red P or else from white P, which lies higher) and O₂'s fitted energy.", "Our list of phases has no other structure of this formula, so none was compared.", "Its gap is called direct or indirect in the zone of the magnetic cell, which is twice as large as the crystal's primitive cell and folds its bands.", "In our tests on ten oxides and oxychlorides of divalent Cu, the gap in r²SCAN with a U missed measured ones by 0.4 eV on average, and was from 1.0 too narrow to 0.4 too wide.", "r²SCAN+U can choose the wrong magnetic order, or give one to a crystal that really has none.", "Where Cu is beyond divalent, the gap and the moments can be false: r²SCAN with a U gave both to LaCuO₃, whose films are paramagnetic metals (Wang et al., arXiv:2504.07369, 2025)."], "caution": "Some of these results are doubtful; see the notes after them.", "structure": {"cell": {"a": 17.856, "b": 4.799, "c": 16.811, "beta": 117.87}, "sites": [["Ca", "4e", 0, 0.2049, 0.25], ["Ca", "8f", 0.1552, 0.1948, 0.1386], ["Cu", "4c", 0.25, 0.25, 0], ["Ni", "8f", 0.0968, 0.2081, 0.4671], ["P", "8f", 0.0215, 0.3019, 0.6105], ["P", "8f", 0.2176, 0.2459, 0.3736], ["O", "8f", 0.0169, 0.3753, 0.1204], ["O", "8f", 0.0496, 0.1559, 0.6994], ["O", "8f", 0.0665, 0.2026, 0.9627], ["O", "8f", 0.0912, 0.2556, 0.5813], ["O", "8f", 0.1308, 0.2793, 0.3701], ["O", "8f", 0.217, 0.0669, 0.5478], ["O", "8f", 0.2181, 0.3366, 0.2876], ["O", "8f", 0.2507, 0.0556, 0.8994]], "relaxed_in": "r²SCAN+U (U = 3 eV on Cu and 2.4 eV on Ni)", "before_relaxation": {"source": "a calculated one from the Open Quantum Materials Database", "space_group": "C2/c", "cell": {"a": 17.732, "b": 4.752, "c": 16.656, "beta": 117.96}, "sites": [["Ca", "4e", 0, 0.204, 0.25], ["Ca", "8f", 0.1552, 0.1932, 0.1386], ["Cu", "4c", 0.25, 0.25, 0], ["Ni", "8f", 0.0961, 0.2093, 0.4661], ["P", "8f", 0.0224, 0.304, 0.6122], ["P", "8f", 0.2172, 0.2473, 0.3726], ["O", "8f", 0.0182, 0.3679, 0.1218], ["O", "8f", 0.0529, 0.159, 0.7031], ["O", "8f", 0.0673, 0.2058, 0.9614], ["O", "8f", 0.092, 0.258, 0.5811], ["O", "8f", 0.1298, 0.2874, 0.3694], ["O", "8f", 0.2159, 0.0689, 0.5462], ["O", "8f", 0.2187, 0.3438, 0.2864], ["O", "8f", 0.2488, 0.0607, 0.8967]]}}, "values": {"formation_energy_eV_per_atom": -2.589, "energy_above_hull_meV_per_atom": 0, "band_gap_eV": 2.34, "gap_is_direct": true, "least_direct_gap_eV": 2.34, "density_g_per_cm3": 3.55, "volume_Å3_per_atom": 12.24, "magnetic_order": "antiferromagnetic", "kind_of_order_is_decided_in_this_method": true, "net_moment_μB_per_formula_unit": 0.0, "dimensions_of_bonding": 3, "is_polar": false, "nearest_neighbours_Å": {"P–O": 1.51, "Cu–O": 1.94, "Ni–O": 1.98, "Ca–O": 2.28}, "neighbours": {"Ca1": "6 O (2 at 2.28, 2 at 2.29 and 2 at 2.47 Å)", "Ca2": "9 O at 2.32 to 3.04 Å", "Cu": "4 O at 1.94 Å [CuO₄ square, angles 84 to 96°]", "Ni": "5 O at 1.98 to 2.05 Å [distorted NiO₅ square pyramid]", "P1 and P2": "4 O at 1.51 to 1.57 Å", "O1": "1 P at 1.56 Å, 1 Ni at 2.03 Å (P–O–Ni 113°) and 2 Ca at 2.47 and 2.50 Å", "O2": "1 P at 1.51 Å and 2 Ca at 2.28 and 3.04 Å", "O3": "1 P at 1.55 Å, 1 Ni at 2.04 Å (P–O–Ni 119°) and 1 Ca at 2.62 Å", "O4": "1 P at 1.55 Å, 1 Ni at 1.98 Å (P–O–Ni 137°) and 2 Ca at 2.42 and 2.86 Å", "O5": "1 P at 1.53 Å, 1 Ni at 2.02 Å (P–O–Ni 129°) and 1 Ca at 2.29 Å", "O6": "1 P at 1.57 Å, 1 Cu at 1.94 Å, 1 Ni at 2.05 Å and 1 Ca at 2.59 Å", "O7": "1 P at 1.51 Å and 2 Ca at 2.32 and 2.64 Å", "O8": "1 P at 1.55 Å, 1 Cu at 1.94 Å (P–O–Cu 123°) and 1 Ca at 2.38 Å"}, "shortest_distances_of_other_pairs_Å": {"Ca–P": 3.2, "Ca–Ni": 3.21, "Cu–Ni": 3.35, "Ca–Cu": 3.47}, "lowest_mixture_of_other_formulas": [{"formula": "Ca3Cu2Ni(PO4)4", "space_group": "P2_1", "share_of_atoms": 0.5, "formation_energy_eV_per_atom": -2.553, "structure_is_from": "the Materials Project"}, {"formula": "Ca3(PO4)2", "space_group": "R3", "share_of_atoms": 0.25, "formation_energy_eV_per_atom": -3.229, "structure_is_from": "the Materials Project"}, {"formula": "Ni3(PO4)2", "space_group": "P2_1/c", "share_of_atoms": 0.25, "formation_energy_eV_per_atom": -1.996, "structure_is_from": "the Materials Project"}], "energy_above_that_mixture_meV_per_atom": -6}, "notes_on_the_results": {"notes": ["Through its 6 O, Ca1 shares edges with 2 Ca and 2 Ni, and corners with 6 P. Through its 9 O, Ca2 shares a face with 1 Ni, edges with 1 Ca, 1 Cu and 3 P, and corners with 4 Ca, 2 Ni and 3 P. Through its 4 O, Cu shares edges with 2 Ca, and corners with 2 Ni and 4 P. Through its 5 O, Ni shares a face with 1 Ca, an edge with 1 Ca, and corners with 2 Ca, 1 Cu and 5 P. Through its 4 O, P1 shares edges with 2 Ca, and corners with 3 Ca and 3 Ni. Through its 4 O, P2 shares an edge with 1 Ca, and corners with 3 Ca, 2 Cu and 2 Ni.", "Occupations of the d shells' natural orbitals, out of 1 for each spin, with U = 3 eV on Cu and 2.4 eV on Ni: Cu, majority 1.00 × 3, 0.99, 0.98 and minority 1.00 × 3, 0.98, 0.32; Ni, majority 1.00 × 3, 0.99 × 2 and minority 1.00 × 3, 0.15, 0.11.", "The electrons with a U may settle in several states, and this is the lowest that a search found in this cell."]}, "run_times": {"relaxation_and_ground_state": ["The learned potential PET-OMat, first guess at the structure, which DFT may not use (52 atoms): 18 s on 4 vCPUs (AMD EPYC).", "r²SCAN+U single point, 32 runs: from 10 s (52 atoms, 25 k-points, light settings) to 5.0 min (104 atoms, 60 k-points, spin-polarised) on 16 vCPUs (AMD EPYC), summing to 29 min.", "r²SCAN+U search for the lowest filling of the orbitals (52 atoms, 5 k-points, spin-polarised, light settings): 3.8 min on 4 vCPUs (AMD EPYC).", "r²SCAN+U search for the lowest filling of the orbitals (104 atoms, 4 k-points, spin-polarised, light settings): 85 s on 16 vCPUs (AMD EPYC).", "r²SCAN+U relaxation, 3 runs (52 atoms): from 39 s (100 k-points, 2 steps) to 48 s (25 k-points, 8 steps) on 16 vCPUs (AMD EPYC), summing to 2.2 min.", "r²SCAN+U single point with band energies, 2 runs (104 atoms, 60 k-points, spin-polarised): 4.5 min (bands at 7 k-points) and 6.4 min (bands at 45 k-points) on 16 vCPUs (AMD EPYC).", "Together these used 12 vCPU-hours."]}}